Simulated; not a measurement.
{"formula": "Sc2GeSe4", "space_group": "Fd-3m", "property": "point defect", "of": {"defect": "Ge on Se's site"}, "method": {"name": "DD-RSH-CAM supercell at one k-point, with the atoms held where r²SCAN+rVV10 left them after a search in PBEsol, and corrected for its size", "program": "VASP 6.6.1, with our DFT code for the band gap and the permittivities, our DFT code for the step to the valence-band top, and pydefect 0.10.1 for the correction", "known_error": "This sort of defect wasn't checked systematically, but donors' levels deeper than 0.1 eV were 0.4 eV from measured ones on average, and anion vacancies' 0.2 eV. Any check of this hybrid's levels against measurement, here or in the notes, used r²SCAN's step from the supercell's highest filled level to the valence-band top. None was repeated with the hybrid's own step, which is used here. That step is calculated in our DFT code, and is taken to be the same in VASP."}, "notes": ["Charges from +2 to −2 were calculated, in a supercell of 56 atoms whose images lie 11.3 Å apart. There, at one mean-value k-point, away from Γ, VASP relaxed 18 defect structures with PBEsol, and then, with r²SCAN+rVV10, the best at each charge that the defect held. A relaxation stops, often at its first step in the second functional, once it is predicted to gain under 4 meV more in the first or 8 meV in the second, and that gain is counted. One that runs out of steps may have up to 50 meV left. The size correction (after Kumagai and Oba) uses a static permittivity of 21.", "Only the nearest neighbours are listed, so longer bonds may be left out."], "caution": "Some of these results are doubtful; see the notes after them.", "structure": {"origin_choice": 2, "cell": {"a": 11.253}, "sites": [["Sc", "16c", 0, 0, 0], ["Ge", "8b", 0.375, 0.375, 0.375], ["Se", "32e", 0.2402, 0.2402, 0.2402]], "relaxed_in": "r²SCAN+rVV10", "starting_structure": "a calculated one from the Open Quantum Materials Database"}, "values": {"host_band_gap_eV": 1.27, "stable_charges": [1, 0, -1, -2], "transition_levels": [{"charges": "+1/0", "above_valence_band_eV": 0.24, "below_conduction_band_eV": 1.03}, {"charges": "0/-1", "above_valence_band_eV": 0.69, "below_conduction_band_eV": 0.58}, {"charges": "-1/-2", "above_valence_band_eV": 0.84, "below_conduction_band_eV": 0.43}]}, "ground_state": {"method": "r²SCAN+rVV10", "program": "our DFT code", "energy_above_hull_meV_per_atom": 88, "magnetic_order": "none"}, "notes_on_the_results": {"notes": ["VASP then ran DD-RSH-CAM on five of the defect's structures and on the perfect cell, with the atoms held. Those are the states that were stable in r²SCAN or might become so, and the hybrid hasn't tested any other charge. The valence-band top is the perfect cell's highest level, moved by DD-RSH-CAM's own step from its k-point to the true top, and the gap of 1.3 eV is DD-RSH-CAM's by our DFT code. The step from the perfect cell's highest filled level to the valence-band top is 0.25 eV, by two DD-RSH-CAM runs in our DFT code on r²SCAN+rVV10's structures: the perfect supercell at its one k-point, and the crystal's own cell on a k-mesh. Having only one k-point shifts that level, usually downwards through the exact exchange, and counting the step from it cancels that error. DD-RSH-CAM's share of exact exchange falls from 100% at short range to 8% at long range, which is the inverse of the crystal's electronic permittivity, and is half way between at 0.4 Å.", "As the Fermi level rises through the gap, the defect's charge goes from +1 to 0, then −1, then −2. (+1/0) lies 0.24 eV above the valence-band top and 1.03 eV below the conduction-band bottom. (0/−1) lies 0.69 eV above the valence-band top and 0.58 eV below the conduction-band bottom. (−1/−2) lies 0.84 eV above the valence-band top and 0.43 eV below the conduction-band bottom.", "Counting from the valence-band top, the study from r²SCAN+rVV10's energies, in HSE06's gap of 1.2 eV, has (+1/0) at 0.08 eV; (0/−1) at 0.51 eV; (−1/−2) at 0.66 eV. That puts (+1/0) 1.17 eV, (0/−1) 0.74 eV and (−1/−2) 0.59 eV below HSE06's conduction-band bottom.", "At a charge of −2, it has 1 Ge at 2.38 Å and 3 Sc at 2.66 Å, where Se had 1 Ge at 2.63 Å and 3 Sc at 2.71 Å. At a charge of −1, with one unpaired electron and 39% of the atoms' spin on two Ge, it has 1 Ge at 2.35 Å and 3 Sc at 2.69 Å, where Se had 1 Ge at 2.63 Å and 3 Sc at 2.71 Å. At a charge of 0, it has 1 Ge at 2.34 Å and 3 Sc at 2.71 Å, where Se had 1 Ge at 2.63 Å and 3 Sc at 2.71 Å. At a charge of +1, with one unpaired electron and 54% of the atoms' spin on one Ge, it has 1 Ge at 2.42 Å and 3 Sc at 2.75 to 2.85 Å, where Se had 1 Ge at 2.63 Å and 3 Sc at 2.71 Å.", "The charge −1 is stable by only 0.08 eV, which is within this method's error, so it may not be stable at all.", "The remaining notes are on the crystal's structure and ground state.", "Another structure of this formula, one built by analogy in space group Pnma, lies 16 meV per atom below the crystal.", "At its size, the gap in r²SCAN+rVV10 is typically 20 to 40% too narrow, by our tests, and can be under half the real one."]}, "run_times": {"this_property": ["Our DFT code, r²SCAN DFPT permittivity and Born charges with their ground state (14 atoms, 4×4×4 k-mesh, 6×6×6 k-mesh for the density and further k-points of its own for the field's response): 46 s on 16 vCPUs (AMD EPYC).", "Our DFT code, RPA@r²SCAN dielectric matrix at one q-point with its ground state (14 atoms, 1 k-point, 1,486 empty bands, 150 eV screening cutoff): 28 s on 16 vCPUs (AMD EPYC).", "Our DFT code, DD-RSH-CAM single point (14 atoms, 4×4×4 k-mesh): 79 s on 16 vCPUs (Intel Xeon 6975P-C).", "Our DFT code, DD-RSH-CAM's screened stand-in single point with band energies (14 atoms, 4×4×4 k-mesh, bands at 2 k-points): 83 s on 16 vCPUs (Intel Xeon 6975P-C).", "Our DFT code, r²SCAN single point, 2 runs (14 atoms): 8 s (3×3×3 k-mesh) and 10 s (5×5×5 k-mesh) on 4 vCPUs (AMD EPYC).", "Our DFT code, r²SCAN single point with band energies, 3 runs (14 atoms, 4×4×4 k-mesh): from 12 s (bands at 15 k-points) to 16 s (bands at 33 k-points) on 4 vCPUs (AMD EPYC), summing to 42 s.", "Our DFT code, HSE06 single point with band energies (14 atoms, 4×4×4 k-mesh, bands at 2 k-points): 1.9 min on 16 vCPUs (AMD EPYC).", "Our DFT code, r²SCAN single point with band energies (14 atoms, 4×4×4 k-mesh, bands at 4 k-points): 9 s on 4 vCPUs (AMD EPYC).", "Our DFT code, r²SCAN DFPT Γ-point phonons, permittivity and Born charges with their ground state (14 atoms, 4×4×4 k-mesh, 6×6×6 k-mesh for the density and further k-points of its own for the field's response): 73 s on 16 vCPUs (AMD EPYC).", "pydefect, finite-size charge corrections, 24 runs: 2 to 4 s each on 4 vCPUs, summing to 65 s.", "Our DFT code, DD-RSH-CAM single point of the perfect supercell for the step to the valence-band top (56 atoms, 1 k-point): 23 s on 16 vCPUs (Intel Xeon).", "Our DFT code, DD-RSH-CAM single point with band edges for the step to the valence-band top (14 atoms, 80 k-points): 59 s on 16 vCPUs (Intel Xeon).", "Its runs, timed or not, include those on the perfect crystal, and the semilocal search for the defect's structures."]}}